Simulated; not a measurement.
{"formula": "MgCrV(PO4)2(OH)2", "space_group": "P-1", "property": "magnetic ground state among collinear orders", "method": {"name": "r²SCAN+U (U = 1 eV on Cr and 1 eV on V)", "program": "dft", "known_error": "On oxides and halides with a U in our tests, it told rightly whether a magnet has a net moment or is an antiferromagnet in 158 of 184, missed measured ordered moments by 0.3 μB on average, and gave an order to 10 of 11 that really have none. Its competing phases and elements may have used any of our builds. Put on one zero, their energies agreed within 0.13 meV per atom in nine of ten, but about one magnetic run in fifty ended in another state."}, "notes": ["The moments are spins alone, and a site's is that within a sphere whose radius is about 0.4 of its atom's shortest bond.", "In our tests on oxides, the gap in r²SCAN with a U missed measured ones by 0.5 eV on average, and was about as often too wide as too narrow."], "caution": "Some of these results are doubtful; see the notes after them.", "values": {"magnetic_order": "antiferromagnetic", "kind_of_order_is_decided_in_this_method": true, "net_moment_μB_per_formula_unit": 0.0, "site_moments_μB": {"Cr": [2.45, -2.45], "V": [1.56, -1.56]}, "list_of_orders": [{"order": "the ground state's order (spins opposed in none of the Cr–V pairs at 3.70 Å, all of the Cr–Cr pairs at 5.14 Å and none of the Cr–V pairs at 5.36 Å)", "energy_meV_per_magnetic_atom": -0.6}, {"order": "spins opposed in none of the Cr–V pairs at 3.70 Å, all of the Cr–Cr pairs at 5.14 Å and all of the Cr–V pairs at 5.36 Å", "energy_meV_per_magnetic_atom": -0.2}, {"order": "parallel spins", "energy_meV_per_magnetic_atom": 0}, {"order": "spins opposed in all of the Cr–V pairs at 3.70 Å, all of the Cr–Cr pairs at 5.14 Å and none of the Cr–V pairs at 5.36 Å", "energy_meV_per_magnetic_atom": 3.0}, {"order": "Cr opposed to V (spins opposed in all of the Cr–V pairs at 3.70 Å, none of the Cr–Cr pairs at 5.14 Å and all of the Cr–V pairs at 5.36 Å)", "energy_meV_per_magnetic_atom": 5.4}]}, "structure": {"cell": {"a": 5.135, "b": 5.362, "c": 7.251, "alpha": 110.6, "beta": 107.93, "gamma": 92.81}, "sites": [["Mg", "1a", 0, 0, 0], ["Cr", "1c", 0, 0.5, 0], ["V", "1f", 0.5, 0, 0.5], ["H", "2i", 0.0164, 0.1406, 0.6918], ["P", "2i", 0.3864, 0.5989, 0.7469], ["O", "2i", 0.1239, 0.8578, 0.2422], ["O", "2i", 0.1977, 0.6897, 0.8803], ["O", "2i", 0.3067, 0.3194, 0.1022], ["O", "2i", 0.3129, 0.2904, 0.6359], ["O", "2i", 0.3437, 0.7502, 0.6013]], "relaxed_in": "r²SCAN+U (U = 1 eV on Cr and 1 eV on V)", "starting_structure": "a calculated one from the Materials Project"}, "ground_state": {"method": "r²SCAN+U", "program": "dft", "energy_above_hull_meV_per_atom": 0}, "notes_on_the_results": {"notes": ["By their coarse meshes of k-points, the list's energies can be several meV off.", "Spins are parallel out to 3.70 Å, and opposed in all of the Cr–Cr pairs at 5.14 Å and in all of the V–V pairs at 5.14 Å. The spins form alternating (1 0 −1) layers, 4.7 Å apart.", "This is the lowest state found from 14 collinear starts. The list's distances and energies, per Cr or V atom, are from rougher runs with fewer k-points, on the structure relaxed from parallel spins. With the full k-points, and relaxed only where that promised a gain, this state lies 0.6 meV per Cr or V atom below parallel spins. Relaxing this order promised next to no gain, so its structure is the one to which the parallel start relaxed. The list leaves out further states, from +1.0 up.", "The electrons with a U may settle in several states, and this is the lowest that a search found in this cell."]}}